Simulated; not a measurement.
{"formula": "LiYMgCl6", "space_group": "P-31c", "property": "band gap", "method": {"name": "HSE06, without phonons or spin–orbit coupling, but for the values that name the coupling", "program": "dft"}, "notes": ["HSE06's band edges were sought on its k-mesh, at points where the ground state's bands lie at or near their edges, and where its own levels pointed to a narrower gap. So a place that symmetry doesn't fix is usually taken from those bands, and is only rough.", "Coordinates of k are in the reciprocal axes of the conventional cell."], "structure": {"cell": {"a": 6.502, "c": 11.702}, "sites": [["Li", "2b", 0, 0, 0], ["Y", "2c", "1/3", "2/3", 0.25], ["Mg", "2d", "2/3", "1/3", 0.25], ["Cl", "12i", 0.0156, 0.35, 0.6274]], "relaxed_in": "r²SCAN", "starting_structure": "a calculated one from the Alexandria database"}, "values": {"band_gap_eV": 6.19, "gap_type": "indirect", "valence_top_at": "Γ", "conduction_bottom_at": "near k = (0.67, −0.33, 0.17)", "least_direct_gap_eV": 6.32, "least_direct_gap_at": "Γ", "band_gap_with_spin_orbit_eV": 6.17}, "ground_state": {"method": "r²SCAN", "program": "dft", "energy_above_hull_meV_per_atom": 20, "band_gap_eV": 5.29, "magnetic_order": "none"}, "notes_on_the_results": {"notes": ["The gap with spin–orbit coupling is HSE06's, less the 0.02 eV that the coupling takes from the gap in r²SCAN on this structure."], "on_the_method": {"known_error": "In our tests on 19 halides to which it gave over 6 eV, HSE06 was 2 eV narrower than the measured gap on average."}}, "run_times": {"this_property": ["HSE06 single point with band energies (18 atoms, 18 k-points, bands at 3 k-points): 48 s on 16 vCPUs (Intel Xeon).", "r²SCAN+SOC single point with band energies (18 atoms, 32 k-points, with a search for the band edges over many further k-points): 15 s on 16 vCPUs (Intel Xeon).", "Together these used 17 vCPU-minutes.", "Of these, the runs added for a study of the band edges with spin–orbit coupling (methods run: r²SCAN+SOC) used 4.0 vCPU-minutes.", "A calculation may also rest on runs that weren't added for it."]}}